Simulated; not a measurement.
{"formula": "Cs3Rh2H9", "space_group": "P6_3/mmc", "property": "effective masses", "method": {"name": "r²SCAN without spin–orbit coupling or phonons, as the bare bands' conductivity masses, averaged over each edge's carriers at 300 K", "program": "The DFT code and BoltzTraP2 26.3.1"}, "notes": ["A carrier's mass is the harmonic mean over directions.", "The distance to the next band is the least at one k-point, among the states within 0.1 eV of the edge.", "A density-of-states mass gives the effective density of states at 300 K, and can lie under the conductivity mass where a band isn't parabolic.", "The remaining notes are on the crystal's structure and ground state.", "The gap in r²SCAN is typically 20 to 30% too narrow, by our tests."], "caution": "Some of these results are doubtful; see the notes after them.", "values": {"electron_mass_mₑ": 1.8, "electron_masses_by_direction_mₑ": {"in the ab plane": 3.8, "along c": 0.9}, "electron_density_of_states_mass_mₑ": 5.0, "effective_density_of_conduction_states_at_300_K_per_cm3": 2.8e+20, "conduction_bottom_at": "M", "distance_to_the_next_conduction_band_eV": 0.16, "hole_mass_mₑ": 21, "hole_masses_by_direction_mₑ": {"in the ab plane": 25, "along c": 16}, "hole_density_of_states_mass_mₑ": 10, "effective_density_of_valence_states_at_300_K_per_cm3": 8.4e+20, "valence_top_at": "Γ", "distance_to_the_next_valence_band_eV": 0.0}, "structure": {"cell": {"a": 6.286, "c": 15.351}, "sites": [["Cs", "2b", 0, 0, 0.25], ["Cs", "4f", "1/3", "2/3", 0.0896], ["Rh", "4f", "1/3", "2/3", 0.6678], ["H", "6h", 0.5429, 0.0858, 0.25], ["H", "12k", 0.2226, 0.4452, 0.6003]], "relaxed_in": "r²SCAN", "starting_structure": "a calculated one from the Alexandria database"}, "ground_state": {"method": "r²SCAN", "program": "dft", "energy_above_hull_meV_per_atom": 0, "magnetic_order": "none"}, "notes_on_the_results": {"on_the_method": {"known_error": "We have no test on bands as narrow as its holes', whose masses depend strongly on the functional, and whose real carriers often hop as small polarons."}}, "run_times": {"this_property": ["r²SCAN single point with band energies, 6 runs (28 atoms, 32 k-points): from 5 s (bands at 16 k-points) to 30 s (bands at 320 k-points) on 16 vCPUs (AMD EPYC), summing to 1.9 min.", "BoltzTraP2, band interpolation and Boltzmann transport (28 atoms, 10 bands, 559 irreducible k-points): 18 s on 4 vCPUs (AMD EPYC).", "Together these used 31 vCPU-minutes."]}}